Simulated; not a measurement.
{"formula": "Li4CrGeO6", "space_group": "C2", "property": "magnetic ground state among collinear orders", "method": {"name": "r²SCAN+U (U = 1 eV on Cr)", "program": "dft", "known_error": "On oxides and halides with a U in our tests, it told rightly whether a magnet has a net moment or is an antiferromagnet in 158 of 184, missed measured ordered moments by 0.3 μB on average, and gave an order to 10 of 11 that really have none. Its competing phases and elements may have used any of our builds. Put on one zero, their energies agreed within 0.13 meV per atom in nine of ten, but about one magnetic run in fifty ended in another state."}, "notes": ["The moments are spins alone, and a site's is that within a sphere whose radius is about 0.4 of its atom's shortest bond.", "A label such as O2 counts that element's sites, in the structure's order."], "caution": "Some of these results are doubtful; see the notes after them.", "structure": {"cell": {"a": 5, "b": 8.515, "c": 5.052, "beta": 110.17}, "sites": [["Li", "2a", 0, 0, 0], ["Li", "2a", 0, 0.3174, 0], ["Li", "2a", 0, 0.6722, 0], ["Li", "2b", 0, 0.168, 0.5], ["Cr", "2b", 0, 0.837, 0.5], ["Ge", "2b", 0, 0.4955, 0.5], ["O", "4c", 0.2141, 0.6604, 0.7248], ["O", "4c", 0.2441, 0.4804, 0.2769], ["O", "4c", 0.2495, 0.3438, 0.7259]], "relaxed_in": "r²SCAN+U (U = 1 eV on Cr)", "starting_structure": "a calculated one from the Open Quantum Materials Database"}, "values": {"magnetic_order": "ferromagnetic", "kind_of_order_is_decided_in_this_method": false, "net_moment_μB_per_formula_unit": 2.0, "magnetisation_T": 0.23, "site_moments_μB": {"Cr": 1.68, "O2": -0.05}, "list_of_orders": [{"order": "parallel spins", "energy_meV_per_magnetic_atom": 0}, {"order": "spins opposed in half of the Cr–Cr pairs at 4.94 Å, all at 5.00 Å and all at 5.05 Å", "energy_meV_per_magnetic_atom": 0.0}, {"order": "spins opposed in none of the Cr–Cr pairs at 4.94 Å, none at 5.00 Å and all at 5.05 Å", "energy_meV_per_magnetic_atom": 0.2}, {"order": "spins opposed in half of the Cr–Cr pairs at 4.94 Å, all at 5.00 Å and none at 5.05 Å", "energy_meV_per_magnetic_atom": 0.5}, {"order": "spins opposed in all of the Cr–Cr pairs at 4.94 Å, none at 5.00 Å and none at 5.05 Å", "energy_meV_per_magnetic_atom": 6.3}]}, "ground_state": {"method": "r²SCAN+U", "program": "dft", "energy_above_hull_meV_per_atom": 18}, "notes_on_the_results": {"notes": ["By their coarse meshes of k-points, the list's energies can be several meV off.", "The magnetic order is undecided, since the lowest states are too close to rank with confidence. One of them has opposed spins and no net moment, and the values are for another.", "This is the lowest state found from eight collinear starts. The list's distances and energies, per Cr, are from rougher runs with fewer k-points, on the structure relaxed from parallel spins. With the full k-points, and relaxed only where that promised a gain, the best other state lies within 0.1 meV per Cr of it. The gap depends on the order: in r²SCAN+U and on the same k-points, another state, with opposed spins and no net moment, has a gap that is 0.23 eV wider. In the rougher runs, an opposed order at +0.5 meV per Cr has a gap in r²SCAN+U that is 0.28 eV wider than parallel spins'. The list leaves out further states, from +3.2 up.", "The electrons with a U may settle in several states, and this is the lowest that a search found in this cell.", "In our tests on oxides of tetravalent or pentavalent Cr, so narrow a gap in r²SCAN with a U was typically a quarter of HSE06's. So it may be several times too narrow, though the only one that we could set against measurement was too wide."]}}